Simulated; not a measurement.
{"formula": "GeSi", "crystal": "ordered SiGe", "space_group": "F-43m", "property": "how much a point defect lowers the lattice thermal conductivity", "of": {"defect": "Hf on Ge's site", "site": "4a (0, 0, 0)", "charge": 0, "unpaired_electrons": 0, "guest's_distance_from_that_site_in_r²SCAN_Å": 0.0, "masses_amu": {"Hf": 178.5, "Ge": 72.6}, "1e20_per_cm3_as_percent_of_the_atoms": 0.21}, "series": ["Defects on Ge's site in ordered SiGe, at a charge of 0, as scatterers of heat", "Hf on Ge's site in ordered SiGe, at each charge, as a scatterer of heat", "Hf on Ge's site in different crystals, at a charge of 0, as a scatterer of heat"], "method": {"programs": "VASP 6.6.1 for the forces, phono3py 4.13 for three-phonon scattering and the Boltzmann equation, FourPhonon 1.3 for four-phonon scattering, and our own scripts for the sum over the three lowest branches, isotope scattering (by Tamura's formula), relaxations, force constants and T-matrix", "steps": ["The defect's spin and starting structure were taken from a separate search of ours in VASP, among several structures. By that search's energies in r²SCAN, set against HSE06's band edges, this is its stable charge for Fermi levels from 0 to 1.07 eV above the valence-band top, in a gap of 1.09 eV.", "It was relaxed in r²SCAN in supercells of 64 and 216 sites, and from r²SCAN's structure in HSE06 and in PBEsol in 64, each at that method's own lattice constants. Since one k-point can distort a defect in the small supercell, r²SCAN relaxed it there with 4 symmetric ones, and the force that one alone then leaves was taken out of the other two methods' relaxations. Its distances and stretching constants are given for the large supercell in r²SCAN, and for the small one in the other two.", "In each of those, force constants were calculated for the guest and its first neighbours, and for any far-moved or spin-bearing atoms and their neighbours, by moves of ±0.02 Å, with symmetry used for equivalent atoms. In r²SCAN's small supercell that was done for the nearest 17 atoms, out to about the second neighbours, and every method takes the outer ones' part from there. HSE06 and PBEsol take the change from the small supercell to the large one from r²SCAN. Further out, to about 11 Å, the change in the force constants comes from the defect's strain and the pure crystal's third-order constants.", "Each phonon's rate of scattering is the T-matrix's, which holds to all orders for one defect in an endless crystal (after Mingo and others, 2010). It's averaged over the defect's orientations, multiplied by the concentration, and added to the phonon's other rates. A rate that is given for a frequency is a weighted mean over the phonons within about 12% of it, each scaled to it as the fourth power (or within about 20% and as the square, for the pure crystal's). So near a sharp resonance it can be far from the rate at that very frequency. Mass and bonds interfere, so their separate parts don't add up to the whole. A resonance here is a frequency at which one scattering channel's phase shift rises through an odd multiple of π/2, where that channel scatters as strongly as it can. It may be sharp or very broad, and is counted only if the shift goes on by at least 0.1π before it falls back. The shifts are found with the crystal's spectrum smoothed over about 0.2% of its highest frequency, so a resonance that needs a sharper feature of that spectrum, such as a flat band's edge, isn't counted. In 200 tests on coarser grids of frequencies and wavevectors, 96% gave the same result within 3%. In the others the lowest resonance moved by up to 60%, or was found on only one grid.", "The pure crystal was relaxed in each method, at 0 K and with no thermal expansion. HSE06's was relaxed in r²SCAN with the hybrid's change in the forces and stress added, as found in a supercell of 64 atoms.", "Its harmonic force constants come from moving each atom by ±0.02 Å, in r²SCAN in a supercell of 216 atoms. HSE06's and PBEsol's are those, plus the method's own difference from r²SCAN in 64 atoms. Each supercell has one k-point, away from Γ, and a cutoff of 420 eV. The host's Ge has its d shell in the PAW core. The dipoles' long-range part has VASP's Born charges in PBEsol, and the electronic permittivity in r²SCAN from our DFT code.", "Its third- and fourth-order constants were fitted to the forces in small, randomly shaken supercells, in r²SCAN and in PBEsol. HSE06 has no fit of its own. It takes r²SCAN's, with the third order multiplied by 1.01, the ratio of the two methods' cubic forces in one shaken supercell.", "The conductivity is the lattice's alone, with three-phonon, four-phonon and natural isotope scattering, and is a mean over directions unless one is named. Relaxation times were summed over a mesh of 29,791 wavevectors, except in the three lowest branches, which our own script summed over 6,000 distinct ones that crowd towards Γ. There the three- and four-phonon rates are interpolated, with the three-phonon ones near Γ calculated on meshes two and four times as fine. For longer waves than were calculated, both are taken to fall as the square of the frequency. What the full solution of the Boltzmann equation adds to the relaxation times' result was taken from a mesh of 9,261 wavevectors, and the tunnelling between branches was added."], "known_error": "This method missed our pass mark against measurements at 300 K. For 11 impurities that give few free carriers, r²SCAN's added thermal resistivity is typically off by a factor of 1.6, either way, where the mark was 1.5. The worst three are off by 2.5 to 3, and the conductivity itself typically by 22%. Of 21 pairs of their samples that differ clearly, 15 are in the right order. A twelfth impurity gave no result. The change in the force constants is cut off beyond the nearest atoms, in every method alike. Against r²SCAN's own forces for a frozen sound wave, on ten dopants, that put the bonds' part of the scattering off by about 10% in the middle of the acoustic band, and by a typical factor of 1.5 (2.7 at worst) at the lowest frequencies tested, either way. Against published calculations of 12 defects, r²SCAN's added resistivity is within 40% for nine. For three shallow dopants it's about two to four times smaller than theirs, which we haven't explained."}, "results": {"r²SCAN": {"mean_conductivity_at_300_K_W_per_m_K": {"pure": 128, "1e17 per cm³": 125, "1e18 per cm³": 111, "1e19 per cm³": 75.1, "1e20 per cm³": 34.7, "1e21 per cm³": 12.9}, "defects_per_cm3_that_lower_it_by": {"a tenth": 6.4e+17, "half": 1.8e+19}, "with_1e20_defects_per_cm3": {"fall_at_300_K_percent": 73, "added_thermal_resistivity_at_300_K_m_K_per_kW": 21, "conductivity_at_300_K_with_part_of_the_scattering_W_per_m_K": {"the change of mass alone": 52.2, "the change of the bonds alone": 42.2}, "other_conductivities_W_per_m_K": {"at 200 K": {"pure": 194, "with_defects": 48.2}, "at 400 K": {"pure": 95.0, "with_defects": 28.4}, "at 600 K": {"pure": 61.1, "with_defects": 21.6}, "with boundaries that limit free paths to 20 nm, at 300 K": {"pure": 10.5, "with_defects": 6.93}, "with boundaries that limit free paths to 100 nm, at 300 K": {"pure": 29.5, "with_defects": 12.6}, "with boundaries that limit free paths to 1000 nm, at 300 K": {"pure": 73.1, "with_defects": 19.1}}, "below_which_half_of_the_heat_is_carried_by_relaxation_times_at_300_K": {"frequency_THz": {"pure": 2.1}, "free_path_nm": {"pure": 780}}, "mean_scattering_rates_of_phonons_at_300_K_per_ns": {"0.5 THz": {"by_the_defects": 0.09, "by_their_mass_alone": 0.022, "by_their_bonds_alone": 0.066, "in_the_pure_crystal": 0.74}, "1 THz": {"by_the_defects": 2.0, "by_their_mass_alone": 0.45, "by_their_bonds_alone": 1.2, "in_the_pure_crystal": 1.9}, "1.5 THz": {"by_the_defects": 34, "by_their_mass_alone": 4.0, "by_their_bonds_alone": 8.3, "in_the_pure_crystal": 2.6}, "2 THz": {"by_the_defects": 220, "by_their_mass_alone": 44, "by_their_bonds_alone": 54, "in_the_pure_crystal": 4.0}, "3 THz": {"by_the_defects": 140, "by_their_mass_alone": 56, "by_their_bonds_alone": 140, "in_the_pure_crystal": 22}, "4 THz": {"by_the_defects": 85, "by_their_mass_alone": 35, "by_their_bonds_alone": 74, "in_the_pure_crystal": 33}}}, "lowest_resonance": {"frequency_THz": 1.8}, "the_guest's_neighbours": [{"to": "4 Si", "distance_Å": 2.59, "stretching_constant_eV_per_Å2": 9.1}], "Ge's_neighbours_in_the_pure_crystal": [{"to": "4 Si", "distance_Å": 2.4, "stretching_constant_eV_per_Å2": 7.3}], "principal_stiffnesses_against_moving_that_atom_alone_eV_per_Å2": {"Hf": [12.7, 12.7, 12.7], "Ge in the pure crystal": [12.7, 12.7, 12.7]}}, "HSE06": {"mean_conductivity_at_300_K_W_per_m_K": {"pure": 133, "1e17 per cm³": 131, "1e18 per cm³": 116, "1e19 per cm³": 78.9, "1e20 per cm³": 36.6, "1e21 per cm³": 13.6}, "defects_per_cm3_that_lower_it_by": {"a tenth": 6.6e+17, "half": 1.9e+19}, "with_1e20_defects_per_cm3": {"fall_at_300_K_percent": 73, "added_thermal_resistivity_at_300_K_m_K_per_kW": 20, "conductivity_at_300_K_with_part_of_the_scattering_W_per_m_K": {"the change of mass alone": 55.5, "the change of the bonds alone": 44.3}, "other_conductivities_W_per_m_K": {"at 200 K": {"pure": 203, "with_defects": 51.1}, "at 400 K": {"pure": 99.5, "with_defects": 29.9}, "at 600 K": {"pure": 64.4, "with_defects": 22.8}, "with boundaries that limit free paths to 20 nm, at 300 K": {"pure": 10.7, "with_defects": 7.09}, "with boundaries that limit free paths to 100 nm, at 300 K": {"pure": 30.5, "with_defects": 12.9}, "with boundaries that limit free paths to 1000 nm, at 300 K": {"pure": 75.5, "with_defects": 19.6}}, "below_which_half_of_the_heat_is_carried_by_relaxation_times_at_300_K": {"frequency_THz": {"pure": 2.2}, "free_path_nm": {"pure": 810}}, "mean_scattering_rates_of_phonons_at_300_K_per_ns": {"0.5 THz": {"by_the_defects": 0.092, "by_their_mass_alone": 0.021, "by_their_bonds_alone": 0.068, "in_the_pure_crystal": 0.68}, "1 THz": {"by_the_defects": 2.0, "by_their_mass_alone": 0.44, "by_their_bonds_alone": 1.2, "in_the_pure_crystal": 1.9}, "1.5 THz": {"by_the_defects": 38, "by_their_mass_alone": 3.8, "by_their_bonds_alone": 8.7, "in_the_pure_crystal": 2.6}, "2 THz": {"by_the_defects": 200, "by_their_mass_alone": 41, "by_their_bonds_alone": 59, "in_the_pure_crystal": 3.8}, "3 THz": {"by_the_defects": 140, "by_their_mass_alone": 57, "by_their_bonds_alone": 150, "in_the_pure_crystal": 22}, "4 THz": {"by_the_defects": 86, "by_their_mass_alone": 35, "by_their_bonds_alone": 75, "in_the_pure_crystal": 30}}}, "lowest_resonance": {"frequency_THz": 1.8}, "the_guest's_neighbours": [{"to": "4 Si", "distance_Å": 2.58, "stretching_constant_eV_per_Å2": 9.4}], "Ge's_neighbours_in_the_pure_crystal": [{"to": "4 Si", "distance_Å": 2.4, "stretching_constant_eV_per_Å2": 7.7}], "principal_stiffnesses_against_moving_that_atom_alone_eV_per_Å2": {"Hf": [12.7, 12.7, 12.7], "Ge in the pure crystal": [13.1, 13.1, 13.1]}}, "PBEsol": {"mean_conductivity_at_300_K_W_per_m_K": {"pure": 107, "1e17 per cm³": 105, "1e18 per cm³": 93.0, "1e19 per cm³": 63.6, "1e20 per cm³": 30.5, "1e21 per cm³": 11.2}, "defects_per_cm3_that_lower_it_by": {"a tenth": 6.5e+17, "half": 1.9e+19}, "with_1e20_defects_per_cm3": {"fall_at_300_K_percent": 72, "added_thermal_resistivity_at_300_K_m_K_per_kW": 24, "conductivity_at_300_K_with_part_of_the_scattering_W_per_m_K": {"the change of mass alone": 48.6, "the change of the bonds alone": 35.1}, "other_conductivities_W_per_m_K": {"at 200 K": {"pure": 168, "with_defects": 42.0}, "at 400 K": {"pure": 77.5, "with_defects": 24.8}, "at 600 K": {"pure": 48.1, "with_defects": 18.5}, "with boundaries that limit free paths to 20 nm, at 300 K": {"pure": 9.7, "with_defects": 6.4}, "with boundaries that limit free paths to 100 nm, at 300 K": {"pure": 26.1, "with_defects": 11.4}, "with boundaries that limit free paths to 1000 nm, at 300 K": {"pure": 61.0, "with_defects": 16.9}}, "below_which_half_of_the_heat_is_carried_by_relaxation_times_at_300_K": {"frequency_THz": {"pure": 1.9}, "free_path_nm": {"pure": 840}}, "mean_scattering_rates_of_phonons_at_300_K_per_ns": {"0.5 THz": {"by_the_defects": 0.16, "by_their_mass_alone": 0.027, "by_their_bonds_alone": 0.13, "in_the_pure_crystal": 0.9}, "1 THz": {"by_the_defects": 4.4, "by_their_mass_alone": 0.6, "by_their_bonds_alone": 2.6, "in_the_pure_crystal": 2.1}, "1.5 THz": {"by_the_defects": 350, "by_their_mass_alone": 6.5, "by_their_bonds_alone": 26, "in_the_pure_crystal": 2.7}, "2 THz": {"by_the_defects": 200, "by_their_mass_alone": 100, "by_their_bonds_alone": 290, "in_the_pure_crystal": 7.5}, "3 THz": {"by_the_defects": 96, "by_their_mass_alone": 31, "by_their_bonds_alone": 92, "in_the_pure_crystal": 34}, "4 THz": {"by_the_defects": 75, "by_their_mass_alone": 31, "by_their_bonds_alone": 70, "in_the_pure_crystal": 35}}}, "lowest_resonance": {"frequency_THz": 1.5}, "the_guest's_neighbours": [{"to": "4 Si", "distance_Å": 2.58, "stretching_constant_eV_per_Å2": 8.8}], "Ge's_neighbours_in_the_pure_crystal": [{"to": "4 Si", "distance_Å": 2.41, "stretching_constant_eV_per_Å2": 7.2}], "principal_stiffnesses_against_moving_that_atom_alone_eV_per_Å2": {"Hf": [11.8, 11.8, 11.8], "Ge in the pure crystal": [12.0, 12.0, 12.0]}}}, "agreement": "At 300 K, 1e20 of these defects per cm³ lower the mean conductivity by 73% in r²SCAN, 73% in HSE06 and 72% in PBEsol. So the methods agree closely on the added resistivity, whose largest value is 1.19 times the smallest. Beside that of the Ge that it replaces, the guest's mean stiffness is the same in r²SCAN, 3% lower in HSE06 and 1% lower in PBEsol. In r²SCAN and HSE06 the changes of mass and of the bonds scatter about equally; in PBEsol the change of the bonds alone scatters more than that of mass. The lowest resonance is at 1.8 THz in r²SCAN, 1.8 THz in HSE06 and 1.5 THz in PBEsol.", "structure": {"host": {"cell_in_Å": {"r²SCAN": {"a": 5.553}, "HSE06": {"a": 5.546}, "PBEsol": {"a": 5.56}}, "sites_in_r²SCAN": [["Ge", "4a", 0.0, 0.0, 0.0], ["Si", "4c", 0.25, 0.25, 0.25]], "starting_structure": "a calculated one from the Materials Project"}, "the_guest's_place_in_r²SCAN_as_fractions_of_the_cell": [0.0, 0.0, 0.0], "nearby_atoms_in_r²SCAN_in_Å_from_the_guest_with_x_along_a_and_y_in_the_plane_of_a_and_b": [["Hf", 0.0, 0.0, 0.0], ["Si", 1.49, 1.49, 1.49], ["Si", -1.49, -1.49, 1.49], ["Si", -1.49, 1.49, -1.49], ["Si", 1.49, -1.49, -1.49], ["Ge", 2.82, 2.82, 0.0], ["Ge", -2.82, -2.82, 0.0], ["Ge", -2.82, 0.0, -2.82], ["Ge", 0.0, 2.82, -2.82], ["Ge", 2.82, 0.0, 2.82], ["Ge", 0.0, -2.82, 2.82], ["Ge", 2.82, -2.82, 0.0], ["Ge", 0.0, -2.82, -2.82], ["Ge", 2.82, 0.0, -2.82], ["Ge", -2.82, 2.82, 0.0], ["Ge", -2.82, 0.0, 2.82], ["Ge", 0.0, 2.82, 2.82]]}, "notes": {"on all the methods": ["These values are for this defect alone, spread at random, with no clusters or precipitates. The higher concentrations may be far more than the crystal can dissolve.", "Spin–orbit coupling is left out.", "In r²SCAN, the added resistivity at 1e20 per cm³ changes by 1.7% without the finest mesh of wavevectors, by relaxation times, and by 2.4% if the second neighbours' own force constants come from the strain alone.", "In the small supercell, one k-point leaves a force of up to 0.23 eV/Å in r²SCAN on the structure that was relaxed with several. So the defect feels its periodic images strongly there, and the other methods' differences from r²SCAN are less sure.", "The real material's atoms are disordered, which scatters phonons strongly. This ordered model conducts much better, so a defect lowers its conductivity by a larger share.", "The pure crystal's own force constants and scattering rates were calculated once beforehand, in 105 core-hours, which the runs below leave out."], "on r²SCAN": ["Left free, it lost some of the symmetry of r²SCAN's structure in the small supercell, but gained only 2 meV by that. The single k-point lacks that symmetry too and is the likely cause, so it was relaxed again with the symmetry held, and that is the structure used."], "on PBEsol": ["Left free, it lost some of the symmetry of r²SCAN's structure in the small supercell, but gained only 2 meV by that. The single k-point lacks that symmetry too and is the likely cause, so it was relaxed again with the symmetry held, and that is the structure used."]}, "run_times": ["r²SCAN relaxation in VASP, 3 runs (64 to 216 atoms): 347 to 600 s each on 32 vCPUs (AMD EPYC, Intel Xeon).", "r²SCAN relaxation in VASP (64 atoms): 60 s on 16 vCPUs (Intel Xeon).", "r²SCAN force constants in VASP (64 atoms): 765 s on 16 vCPUs (AMD EPYC).", "the change in the force constants, and the supercell's stability, 8 runs: 2 to 3 s each on 4 vCPUs (AMD EPYC).", "r²SCAN force constants in VASP, 2 runs (216 atoms): 735 to 950 s each on 32 vCPUs (Intel Xeon).", "the change in the force constants, matched between the supercells, 3 runs: 2 s each on 4 vCPUs (AMD EPYC).", "the T-matrix, and the Boltzmann equation in phono3py, 3 runs: 286 to 385 s each on 16 vCPUs (AMD EPYC, Intel Xeon).", "the scattering's phase shifts, for any resonances, 3 runs: 84 to 90 s each on 16 vCPUs (AMD EPYC, Intel Xeon).", "HSE06 relaxation in VASP (64 atoms): 365 s on 16 vCPUs (Intel Xeon).", "HSE06 force constants in VASP (64 atoms): 1,552 s on 16 vCPUs (AMD EPYC).", "PBEsol relaxation in VASP, 2 runs (64 atoms): 49 to 109 s each on 16 vCPUs (AMD EPYC).", "PBEsol force constants in VASP (64 atoms): 159 s on 16 vCPUs (AMD EPYC)."]}